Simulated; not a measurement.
{"formula": "K2TeS3", "space_group": "P2_1/c", "property": "band gap under pressure", "method": {"name": "r²SCAN+rVV10, from cells of slightly less and more volume with the shape and atoms relaxed, at 0 K", "program": "dft", "known_error": "In our tests of r²SCAN on nine mostly stiff crystals without moments, the gap's dE/d ln V was on average 1.0 eV from the measured one and its dE/dP 7 meV per GPa, though a soft crystal's error per GPa can be many times that."}, "notes": ["The slopes leave out spin–orbit coupling, which can change them.", "The remaining notes are on the crystal's structure and ground state.", "The gap in r²SCAN+rVV10 is typically 20 to 30% too narrow, by our tests."], "caution": "Some of these results are doubtful; see the notes after them.", "structure": {"cell": {"a": 6.31, "b": 8.932, "c": 14.576, "beta": 115.59}, "sites": [["K", "4e", 0.0088, 0.1064, 0.2468], ["K", "4e", 0.3367, 0.6306, 0.584], ["Te", "4e", 0.285, 0.1741, 0.5795], ["S", "4e", 0.0762, 0.6351, 0.913], ["S", "4e", 0.1849, 0.1646, 0.9379], ["S", "4e", 0.4793, 0.1612, 0.2184]], "relaxed_in": "r²SCAN+rVV10", "starting_structure": "a measured one from the Crystallography Open Database"}, "values": {"gap_slope_with_pressure_meV_per_GPa": -111, "gap_slope_with_log_volume_eV": 1.62, "least_direct_gap_slope_with_log_volume_eV": null, "hydrostatic_bulk_modulus_GPa": 14.6}, "ground_state": {"method": "r²SCAN+rVV10", "program": "dft", "energy_above_hull_meV_per_atom": 0, "band_gap_eV": 2.58, "band_gap_with_spin_orbit_eV": 2.54, "magnetic_order": "none"}, "notes_on_the_results": {"notes": ["With 2% less and more volume (steps of 0.02 in ln V), and the shape and atoms relaxed, the pressure changes by +0.30 and −0.28 GPa, which is a bulk modulus of 14.6 GPa. Each 1% of volume changes a by 0.32%, b by 0.49% and c by 0.11%, and the angles too.", "The r²SCAN+rVV10 gap changes by −36 meV when squeezed and by +29 meV when stretched, so dE/d ln V is 1.62 eV and dE/dP is −111.2 meV per GPa.", "The least direct gap changes by −46 meV when squeezed and by +33 meV when stretched. Those make no single slope. The squeezed side alone gives a dE/d ln V of 2.31 eV and the stretched side 1.64, and neither counts as a result."]}, "run_times": {"this_property": ["r²SCAN+rVV10 relaxation in a fixed cell, 9 runs (24 atoms, 48 k-points): from 17 s (3 steps) to 54 s (5 steps) on 16 vCPUs, summing to 5.8 min.", "r²SCAN+rVV10 single point with band energies, 3 runs (24 atoms, 12 k-points): from 20 s (bands at 38 k-points) to 23 s (bands at 39 k-points) on 16 vCPUs (Intel Xeon), summing to 64 s.", "Together these used 1.8 vCPU-hours."]}}